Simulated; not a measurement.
{"material": "amorphous Sn₀.₈Ga₀.₂O₁.₉ on GaN", "family": "amorphous insulators on GaN and silicon carbide", "design": {"channel": "GaN", "host": "Sn", "guest": "Ga", "share": 0.2, "nitrogen": 0}, "what": "one periodic stack of amorphous Sn₀.₈Ga₀.₂O₁.₉ and GaN(0001), with two interfaces", "formula": "Ga128Sn32H18N120O85", "method": "Quenched from the melt with the learned potential PET-MAD, and partly relaxed in r²SCAN with the channel's inner planes held. The barriers use this stack's line-up, HSE06 edges for the channel, and dielectric-dependent PBE0 edges for the vibrating glass. The channel is two mirrored halves, whose backs are capped with hydrogen and face each other across a gap.", "check_against_measurements": {"summary": "Barriers for holes were compared with 18 photoemission values from three groups, mostly of simple oxides on GaN. A change of insulator within one group's values was 0.63 eV off, against 1.03 eV for predicting no change, but among the metal oxides alone it was hardly better than predicting no change. Barriers for electrons failed the same check (1.6 eV off, no better than no change), and oxynitrides, the interface's own dipole and the other properties are unchecked.", "properties": {"barrier for holes": {"bar": "missed, with an error in a change of 0.63 eV, where 0.5 was allowed and predicting no change gives 1.03", "least_change_taken_as_resolved": "0.65 eV"}}, "failed": {"barrier for electrons": "an error in a change of 1.63 eV, against a bar of 0.50 and 1.60 for predicting no change"}}, "caveats": ["The hybrid's gaps of these glasses can miss those of real films by about 2 eV either way. Silica's is 9.9 eV against a measured 8.9 (Afanas'ev and Stesmans, 2000), and MgO's barriers on GaN are 2.3 eV for holes and 0.1 for electrons, against a measured 1.2 and 2.8 (Supardan and colleagues, 2019)."], "caution": "Some of these results are doubtful; see the notes after them.", "quench_ps": 13.8, "barriers_ev": {"electrons": -1.459, "holes": 1.367}, "r2scan_gap_at_one_k_point_ev": 1.386, "largest_force_left_ev_angstrom": 0.101, "structure_from_learned_potential": {"lattice_angstrom": [[9.567, 5.524, 0.0], [-9.567, 5.524, 0.0], [0.0, 0.0, 46.345]], "sites_fractional": [["Ga", 0.0019, 0.5021, 0.6044], ["Ga", 0.1637, 0.8369, 0.6071], ["Ga", 0.0001, 0.003, 0.6057], ["Ga", 0.1706, 0.3374, 0.6049], ["Ga", 0.3332, 0.6722, 0.6061], ["Ga", 0.3398, 0.1713, 0.6041], ["Ga", 0.4991, 0.5054, 0.6058], ["Ga", 0.6698, 0.8403, 0.6061], ["Ga", 0.5014, 0.0032, 0.6057], ["Ga", 0.6708, 0.3409, 0.6037], ["Ga", 0.8303, 0.6656, 0.6088], ["Ga", 0.8376, 0.1737, 0.6051], ["N", 0.1669, 0.6729, 0.5919], ["N", 0.3327, 0.9999, 0.5921], ["N", 0.1697, 0.1685, 0.5918], ["N", 0.3323, 0.5067, 0.5911], ["N", 0.5016, 0.8372, 0.5919], ["N", 0.5032, 0.34, 0.5905], ["N", 0.6683, 0.6724, 0.5927], ["N", 0.8357, 0.0054, 0.5914], ["N", 0.6679, 0.1695, 0.5917], ["N", 0.8377, 0.5059, 0.5912], ["N", 0.9968, 0.8338, 0.5927], ["N", 0.0039, 0.3371, 0.5907], ["Ga", 0.1671, 0.6679, 0.5499], ["Ga", 0.3329, 0.9992, 0.5498], ["Ga", 0.1667, 0.1666, 0.5496], ["Ga", 0.3333, 0.5012, 0.5495], ["Ga", 0.5003, 0.8335, 0.5498], ["Ga", 0.5005, 0.3346, 0.5491], ["Ga", 0.6674, 0.6675, 0.5504], ["Ga", 0.8335, 0.0004, 0.5496], ["Ga", 0.6668, 0.1667, 0.5496], ["Ga", 0.8343, 0.5016, 0.5495], ["Ga", 0.9991, 0.8326, 0.5504], ["Ga", 0.0006, 0.3338, 0.5492], ["N", 0.0, 0.5, 0.5356], ["N", 0.1667, 0.8333, 0.5356], ["N", 0.0, 0.0, 0.5356], ["N", 0.1667, 0.3333, 0.5356], ["N", 0.3333, 0.6667, 0.5356], ["N", 0.3333, 0.1667, 0.5356], ["N", 0.5, 0.5, 0.5356], ["N", 0.6667, 0.8333, 0.5356], ["N", 0.5, 0.0, 0.5356], ["N", 0.6667, 0.3333, 0.5356], ["N", 0.8333, 0.6667, 0.5356], ["N", 0.8333, 0.1667, 0.5356], ["Ga", 0.0, 0.5, 0.4933], ["Ga", 0.1667, 0.8333, 0.4933], ["Ga", 0.0, 0.0, 0.4933], ["Ga", 0.1667, 0.3333, 0.4933], ["Ga", 0.3333, 0.6667, 0.4933], ["Ga", 0.3333, 0.1667, 0.4933], ["Ga", 0.5, 0.5, 0.4933], ["Ga", 0.6667, 0.8333, 0.4933], ["Ga", 0.5, 0.0, 0.4933], ["Ga", 0.6667, 0.3333, 0.4933], ["Ga", 0.8333, 0.6667, 0.4933], ["Ga", 0.8333, 0.1667, 0.4933], ["N", 0.1667, 0.6667, 0.4795], ["N", 0.3333, 1.0, 0.4795], ["N", 0.1667, 0.1667, 0.4795], ["N", 0.3333, 0.5, 0.4795], ["N", 0.5, 0.8333, 0.4795], ["N", 0.5, 0.3333, 0.4795], ["N", 0.6667, 0.6667, 0.4795], ["N", 0.8333, 1.0, 0.4795], ["N", 0.6667, 0.1667, 0.4795], ["N", 0.8333, 0.5, 0.4795], ["N", 0.0, 0.8333, 0.4795], ["N", 1.0, 0.3333, 0.4795], ["Ga", 0.1667, 0.6667, 0.4373], ["Ga", 0.3333, 1.0, 0.4373], ["Ga", 0.1667, 0.1667, 0.4373], ["Ga", 0.3333, 0.5, 0.4373], ["Ga", 0.5, 0.8333, 0.4373], ["Ga", 0.5, 0.3333, 0.4373], ["Ga", 0.6667, 0.6667, 0.4373], ["Ga", 0.8333, 1.0, 0.4373], ["Ga", 0.6667, 0.1667, 0.4373], ["Ga", 0.8333, 0.5, 0.4373], ["Ga", 0.0, 0.8333, 0.4373], ["Ga", 1.0, 0.3333, 0.4373], ["N", 0.0, 0.5, 0.4235], ["N", 0.1667, 0.8333, 0.4235], ["N", 0.0, 0.0, 0.4235], ["N", 0.1667, 0.3333, 0.4235], ["N", 0.3333, 0.6667, 0.4235], ["N", 0.3333, 0.1667, 0.4235], ["N", 0.5, 0.5, 0.4235], ["N", 0.6667, 0.8333, 0.4235], ["N", 0.5, 0.0, 0.4235], ["N", 0.6667, 0.3333, 0.4235], ["N", 0.8333, 0.6667, 0.4235], ["N", 0.8333, 0.1667, 0.4235], ["Ga", 0.0, 0.5, 0.3812], ["Ga", 0.1667, 0.8333, 0.3812], ["Ga", 0.0, 0.0, 0.3812], ["Ga", 0.1667, 0.3333, 0.3812], ["Ga", 0.3333, 0.6667, 0.3812], ["Ga", 0.3333, 0.1667, 0.3812], ["Ga", 0.5, 0.5, 0.3812], ["Ga", 0.6667, 0.8333, 0.3812], ["Ga", 0.5, 0.0, 0.3812], ["Ga", 0.6667, 0.3333, 0.3812], ["Ga", 0.8333, 0.6667, 0.3812], ["Ga", 0.8333, 0.1667, 0.3812], ["N", 0.1667, 0.6667, 0.3674], ["N", 0.3333, 1.0, 0.3674], ["N", 0.1667, 0.1667, 0.3674], ["N", 0.3333, 0.5, 0.3674], ["N", 0.5, 0.8333, 0.3674], ["N", 0.5, 0.3333, 0.3674], ["N", 0.6667, 0.6667, 0.3674], ["N", 0.8333, 1.0, 0.3674], ["N", 0.6667, 0.1667, 0.3674], ["N", 0.8333, 0.5, 0.3674], ["N", 0.0, 0.8333, 0.3674], ["N", 1.0, 0.3333, 0.3674], ["H", 0.3333, 1.0, 0.3454], ["H", 0.1667, 0.1667, 0.3454], ["H", 0.3333, 0.5, 0.3454], ["H", 0.5, 0.8333, 0.3454], ["H", 0.6667, 0.6667, 0.3454], ["H", 0.6667, 0.1667, 0.3454], ["H", 0.8333, 0.5, 0.3454], ["H", 0.0, 0.8333, 0.3454], ["H", 1.0, 0.3333, 0.3454], ["Ga", 0.9964, 0.4981, 0.9997], ["Ga", 0.163, 0.8302, 0.9992], ["Ga", 0.9967, 0.9956, 0.9985], ["Ga", 0.1631, 0.3294, 0.0019], ["Ga", 0.3297, 0.6664, 0.0009], ["Ga", 0.3303, 0.1654, 0.9993], ["Ga", 0.496, 0.4973, 0.0008], ["Ga", 0.6652, 0.8306, 0.9997], ["Ga", 0.4973, 0.9972, 0.0014], ["Ga", 0.6641, 0.33, 0.9991], ["Ga", 0.8274, 0.6606, 0.9985], ["Ga", 0.8343, 0.1687, 0.9988], ["N", 0.1637, 0.6654, 0.0142], ["N", 0.3317, 0.9995, 0.0138], ["N", 0.1622, 0.1612, 0.014], ["N", 0.3294, 0.4984, 0.0144], ["N", 0.4995, 0.8316, 0.0141], ["N", 0.4961, 0.3308, 0.0137], ["N", 0.6625, 0.6647, 0.0141], ["N", 0.8316, 0.9996, 0.0126], ["N", 0.6664, 0.1626, 0.0139], ["N", 0.8287, 0.4963, 0.0139], ["N", 0.9947, 0.8295, 0.0129], ["N", 0.9973, 0.3308, 0.0143], ["Ga", 0.1661, 0.6666, 0.0558], ["Ga", 0.3328, 0.9999, 0.0557], ["Ga", 0.1661, 0.1653, 0.0558], ["Ga", 0.3332, 0.5, 0.0561], ["Ga", 0.5004, 0.8331, 0.056], ["Ga", 0.4997, 0.3327, 0.0556], ["Ga", 0.6667, 0.6665, 0.0558], ["Ga", 0.8335, 0.0004, 0.0552], ["Ga", 0.6673, 0.1665, 0.0557], ["Ga", 0.8326, 0.4997, 0.0555], ["Ga", 0.9991, 0.8327, 0.0551], ["Ga", 0.9992, 0.3331, 0.056], ["N", 0.0, 0.5, 0.0699], ["N", 0.1667, 0.8333, 0.0699], ["N", 0.0, 0.0, 0.0699], ["N", 0.1667, 0.3333, 0.0699], ["N", 0.3333, 0.6667, 0.0699], ["N", 0.3333, 0.1667, 0.0699], ["N", 0.5, 0.5, 0.0699], ["N", 0.6667, 0.8333, 0.0699], ["N", 0.5, 0.0, 0.0699], ["N", 0.6667, 0.3333, 0.0699], ["N", 0.8333, 0.6667, 0.0699], ["N", 0.8333, 0.1667, 0.0699], ["Ga", 0.0, 0.5, 0.1121], ["Ga", 0.1667, 0.8333, 0.1121], ["Ga", 0.0, 0.0, 0.1121], ["Ga", 0.1667, 0.3333, 0.1121], ["Ga", 0.3333, 0.6667, 0.1121], ["Ga", 0.3333, 0.1667, 0.1121], ["Ga", 0.5, 0.5, 0.1121], ["Ga", 0.6667, 0.8333, 0.1121], ["Ga", 0.5, 0.0, 0.1121], ["Ga", 0.6667, 0.3333, 0.1121], ["Ga", 0.8333, 0.6667, 0.1121], ["Ga", 0.8333, 0.1667, 0.1121], ["N", 0.1667, 0.6667, 0.1259], ["N", 0.3333, 1.0, 0.1259], ["N", 0.1667, 0.1667, 0.1259], ["N", 0.3333, 0.5, 0.1259], ["N", 0.5, 0.8333, 0.1259], ["N", 0.5, 0.3333, 0.1259], ["N", 0.6667, 0.6667, 0.1259], ["N", 0.8333, 1.0, 0.1259], ["N", 0.6667, 0.1667, 0.1259], ["N", 0.8333, 0.5, 0.1259], ["N", 0.0, 0.8333, 0.1259], ["N", 1.0, 0.3333, 0.1259], ["Ga", 0.1667, 0.6667, 0.1681], ["Ga", 0.3333, 1.0, 0.1681], ["Ga", 0.1667, 0.1667, 0.1681], ["Ga", 0.3333, 0.5, 0.1681], ["Ga", 0.5, 0.8333, 0.1681], ["Ga", 0.5, 0.3333, 0.1681], ["Ga", 0.6667, 0.6667, 0.1681], ["Ga", 0.8333, 1.0, 0.1681], ["Ga", 0.6667, 0.1667, 0.1681], ["Ga", 0.8333, 0.5, 0.1681], ["Ga", 0.0, 0.8333, 0.1681], ["Ga", 1.0, 0.3333, 0.1681], ["N", 0.0, 0.5, 0.1819], ["N", 0.1667, 0.8333, 0.1819], ["N", 0.0, 0.0, 0.1819], ["N", 0.1667, 0.3333, 0.1819], ["N", 0.3333, 0.6667, 0.1819], ["N", 0.3333, 0.1667, 0.1819], ["N", 0.5, 0.5, 0.1819], ["N", 0.6667, 0.8333, 0.1819], ["N", 0.5, 0.0, 0.1819], ["N", 0.6667, 0.3333, 0.1819], ["N", 0.8333, 0.6667, 0.1819], ["N", 0.8333, 0.1667, 0.1819], ["Ga", 0.0, 0.5, 0.2242], ["Ga", 0.1667, 0.8333, 0.2242], ["Ga", 0.0, 0.0, 0.2242], ["Ga", 0.1667, 0.3333, 0.2242], ["Ga", 0.3333, 0.6667, 0.2242], ["Ga", 0.3333, 0.1667, 0.2242], ["Ga", 0.5, 0.5, 0.2242], ["Ga", 0.6667, 0.8333, 0.2242], ["Ga", 0.5, 0.0, 0.2242], ["Ga", 0.6667, 0.3333, 0.2242], ["Ga", 0.8333, 0.6667, 0.2242], ["Ga", 0.8333, 0.1667, 0.2242], ["N", 0.1667, 0.6667, 0.238], ["N", 0.3333, 1.0, 0.238], ["N", 0.1667, 0.1667, 0.238], ["N", 0.3333, 0.5, 0.238], ["N", 0.5, 0.8333, 0.238], ["N", 0.5, 0.3333, 0.238], ["N", 0.6667, 0.6667, 0.238], ["N", 0.8333, 1.0, 0.238], ["N", 0.6667, 0.1667, 0.238], ["N", 0.8333, 0.5, 0.238], ["N", 0.0, 0.8333, 0.238], ["N", 1.0, 0.3333, 0.238], ["H", 0.3333, 1.0, 0.26], ["H", 0.1667, 0.1667, 0.26], ["H", 0.3333, 0.5, 0.26], ["H", 0.5, 0.8333, 0.26], ["H", 0.6667, 0.6667, 0.26], ["H", 0.6667, 0.1667, 0.26], ["H", 0.8333, 0.5, 0.26], ["H", 0.0, 0.8333, 0.26], ["H", 1.0, 0.3333, 0.26], ["Sn", 0.1415, 0.6722, 0.67], ["O", 0.1401, 0.7225, 0.8434], ["Sn", 0.8273, 0.976, 0.9294], ["O", 0.342, 0.8283, 0.9126], ["Sn", 0.7423, 0.4974, 0.6773], ["O", 0.7141, 0.2886, 0.6948], ["O", 0.5217, 0.704, 0.6932], ["Ga", 0.0592, 0.9831, 0.7672], ["O", 0.4851, 0.9771, 0.9603], ["O", 0.3009, 0.5983, 0.8624], ["O", 0.6206, 0.76, 0.8017], ["O", 0.1077, 0.8534, 0.7038], ["Sn", 0.9839, 0.4161, 0.7686], ["Sn", 0.3117, 0.9769, 0.9379], ["Sn", 0.5428, 0.8473, 0.7721], ["Sn", 0.8295, 0.7953, 0.8033], ["Sn", 0.5357, 0.0397, 0.8299], ["O", 0.495, 0.8528, 0.8495], ["Sn", 0.3265, 0.5749, 0.7174], ["O", 0.1644, 0.8328, 0.9604], ["O", 0.4815, 0.6728, 0.7467], ["O", 0.2914, 0.3852, 0.7042], ["O", 0.8361, 0.181, 0.9571], ["O", 0.1409, 0.8349, 0.648], ["O", 0.669, 0.8276, 0.9588], ["O", 0.5397, 0.5635, 0.8498], ["O", 0.7647, 0.598, 0.8001], ["O", 0.21, 0.0387, 0.9076], ["O", 0.3791, 0.3402, 0.7574], ["O", 0.6855, 0.3457, 0.6429], ["O", 0.36, 0.9862, 0.8587], ["O", 0.8724, 0.5017, 0.7516], ["Sn", 0.3972, 0.3532, 0.8338], ["O", 0.7916, 0.3101, 0.9111], ["Sn", 0.9728, 0.5138, 0.8349], ["O", 0.1775, 0.3317, 0.6448], ["O", 0.4844, 0.9605, 0.7465], ["O", 0.3811, 0.0091, 0.8005], ["Sn", 0.6803, 0.3443, 0.8801], ["O", 0.8269, 0.2172, 0.7509], ["Ga", 0.8463, 0.1007, 0.7786], ["O", 0.0822, 0.151, 0.7499], ["O", 0.483, 0.1278, 0.913], ["Sn", 0.3067, 0.7858, 0.8705], ["O", 0.1956, 0.1293, 0.6868], ["O", 0.1752, 0.4599, 0.7504], ["O", 0.9847, 0.2139, 0.6934], ["O", 0.2971, 0.1387, 0.9597], ["O", 0.5872, 0.2508, 0.7572], ["O", 0.1608, 0.5189, 0.6902], ["Sn", 0.1652, 0.3923, 0.8771], ["Sn", 0.5349, 0.1926, 0.6679], ["O", 0.4805, 0.497, 0.9608], ["Sn", 0.9541, 0.689, 0.7298], ["O", 0.4858, 0.6557, 0.9172], ["O", 0.5301, 0.3634, 0.6851], ["O", 0.4732, 0.5051, 0.6438], ["Ga", 0.0426, 0.356, 0.6651], ["Sn", 0.1579, 0.1659, 0.9335], ["O", 0.816, 0.5203, 0.8581], ["O", 0.5332, 0.32, 0.8082], ["O", 0.3697, 0.7578, 0.7983], ["O", 0.1713, 0.3259, 0.962], ["Sn", 0.3489, 0.3362, 0.6664], ["Ga", 0.4906, 0.8159, 0.9351], ["O", 0.6645, 0.5108, 0.9019], ["O", 0.0168, 0.2785, 0.7915], ["O", 0.5044, 0.0158, 0.6464], ["Sn", 0.3126, 0.4992, 0.9388], ["O", 0.8742, 0.1982, 0.6442], ["Sn", 0.1999, 0.7965, 0.797], ["O", 0.0278, 0.499, 0.6439], ["Sn", 0.501, 0.8512, 0.6701], ["Ga", 0.3603, 0.1181, 0.8827], ["O", 0.9508, 0.5855, 0.6929], ["Sn", 0.6494, 0.1526, 0.9375], ["Sn", 0.297, 0.918, 0.7258], ["O", 0.7468, 0.6202, 0.7136], ["O", 0.1286, 0.4619, 0.9149], ["Sn", 0.7314, 0.6565, 0.8703], ["O", 0.6644, 0.0083, 0.6945], ["O", 0.651, 0.9827, 0.9183], ["O", 0.3686, 0.1836, 0.6436], ["O", 0.3219, 0.7842, 0.6983], ["O", 0.9892, 0.1405, 0.9105], ["O", 0.9998, 0.3887, 0.8598], ["O", 0.661, 0.0305, 0.7977], ["Sn", 0.3936, 0.1837, 0.7767], ["O", 0.0578, 0.8605, 0.7975], ["O", 0.8688, 0.9075, 0.6957], ["Sn", 0.7066, 0.4199, 0.7822], ["O", 0.8356, 0.3744, 0.8038], ["O", 0.9014, 0.8148, 0.7515], ["O", 0.6665, 0.1929, 0.8546], ["O", 0.3501, 0.6731, 0.9612], ["O", 0.3305, 0.7172, 0.645], ["O", 0.6281, 0.2853, 0.9618], ["Sn", 0.6498, 0.6312, 0.9364], ["Sn", 0.8405, 0.0372, 0.6702], ["O", 0.9984, 0.4974, 0.9615], ["O", 0.284, 0.3462, 0.9106], ["O", 0.844, 0.8126, 0.8458], ["O", 0.477, 0.2883, 0.8671], ["O", 0.2534, 0.1955, 0.8045], ["O", 0.8167, 0.6476, 0.6477], ["O", 0.7736, 0.789, 0.9074], ["O", 0.341, 0.4748, 0.8095], ["O", 0.7989, 0.6424, 0.9603], ["O", 0.2191, 0.2769, 0.8557], ["Ga", 0.1302, 0.2088, 0.7128], ["O", 0.1589, 0.7526, 0.7513], ["Sn", 0.6466, 0.144, 0.7265], ["Sn", 0.7012, 0.7771, 0.7202], ["Sn", 0.2151, 0.3281, 0.7778], ["O", 0.9226, 0.9962, 0.7927], ["O", 0.4502, 0.0817, 0.7041], ["O", 0.9888, 0.0107, 0.9581], ["Sn", 0.4503, 0.6659, 0.8284], ["Ga", 0.956, 0.3707, 0.9345], ["O", 0.9815, 0.994, 0.6455], ["Ga", 0.075, 0.9457, 0.6729], ["O", 0.6716, 0.8857, 0.6451], ["O", 0.0818, 0.5808, 0.7975], ["O", 0.2434, 0.0295, 0.7525], ["O", 0.7229, 0.9248, 0.7494]]}, "structure_after_r2scan": {"lattice_angstrom": [[9.567, 5.524, 0.0], [-9.567, 5.524, 0.0], [0.0, 0.0, 46.345]], "sites_fractional": [["Ga", 0.0033, 0.5006, 0.6043], ["Ga", 0.1654, 0.8359, 0.6066], ["Ga", 0.0018, 0.0019, 0.6058], ["Ga", 0.1723, 0.3364, 0.6048], ["Ga", 0.3347, 0.6717, 0.6055], ["Ga", 0.3421, 0.1708, 0.604], ["Ga", 0.5009, 0.5046, 0.6055], ["Ga", 0.6711, 0.8392, 0.6057], ["Ga", 0.5031, 0.0032, 0.6055], ["Ga", 0.6727, 0.3406, 0.6037], ["Ga", 0.832, 0.665, 0.6086], ["Ga", 0.8391, 0.1724, 0.6051], ["N", 0.168, 0.6718, 0.5919], ["N", 0.3343, 0.9994, 0.5921], ["N", 0.1715, 0.1676, 0.5921], ["N", 0.334, 0.506, 0.5912], ["N", 0.5032, 0.8372, 0.5919], ["N", 0.5051, 0.3395, 0.5905], ["N", 0.67, 0.6718, 0.5927], ["N", 0.8375, 0.0045, 0.5916], ["N", 0.6699, 0.1694, 0.5918], ["N", 0.8396, 0.5055, 0.5913], ["N", 0.9986, 0.8332, 0.5928], ["N", 0.0054, 0.3359, 0.5908], ["Ga", 0.167, 0.6677, 0.5497], ["Ga", 0.3331, 0.9993, 0.5496], ["Ga", 0.1669, 0.1666, 0.5496], ["Ga", 0.3335, 0.501, 0.5494], ["Ga", 0.5005, 0.8337, 0.5497], ["Ga", 0.5007, 0.3346, 0.549], ["Ga", 0.6676, 0.6675, 0.5502], ["Ga", 0.8339, 0.0005, 0.5496], ["Ga", 0.6671, 0.1669, 0.5495], ["Ga", 0.8344, 0.5017, 0.5494], ["Ga", 0.9992, 0.8326, 0.5503], ["Ga", 0.0008, 0.3337, 0.5491], ["N", 0.0, 0.5, 0.5356], ["N", 0.1667, 0.8333, 0.5356], ["N", 0.0, 0.0, 0.5356], ["N", 0.1667, 0.3333, 0.5356], ["N", 0.3333, 0.6667, 0.5356], ["N", 0.3333, 0.1667, 0.5356], ["N", 0.5, 0.5, 0.5356], ["N", 0.6667, 0.8333, 0.5356], ["N", 0.5, 0.0, 0.5356], ["N", 0.6667, 0.3333, 0.5356], ["N", 0.8333, 0.6667, 0.5356], ["N", 0.8333, 0.1667, 0.5356], ["Ga", 0.0, 0.5, 0.4933], ["Ga", 0.1667, 0.8333, 0.4933], ["Ga", 0.0, 0.0, 0.4933], ["Ga", 0.1667, 0.3333, 0.4933], ["Ga", 0.3333, 0.6667, 0.4933], ["Ga", 0.3333, 0.1667, 0.4933], ["Ga", 0.5, 0.5, 0.4933], ["Ga", 0.6667, 0.8333, 0.4933], ["Ga", 0.5, 0.0, 0.4933], ["Ga", 0.6667, 0.3333, 0.4933], ["Ga", 0.8333, 0.6667, 0.4933], ["Ga", 0.8333, 0.1667, 0.4933], ["N", 0.1667, 0.6667, 0.4795], ["N", 0.3333, 1.0, 0.4795], ["N", 0.1667, 0.1667, 0.4795], ["N", 0.3333, 0.5, 0.4795], ["N", 0.5, 0.8333, 0.4795], ["N", 0.5, 0.3333, 0.4795], ["N", 0.6667, 0.6667, 0.4795], ["N", 0.8333, 1.0, 0.4795], ["N", 0.6667, 0.1667, 0.4795], ["N", 0.8333, 0.5, 0.4795], ["N", 0.0, 0.8333, 0.4795], ["N", 1.0, 0.3333, 0.4795], ["Ga", 0.1667, 0.6667, 0.4373], ["Ga", 0.3333, 1.0, 0.4373], ["Ga", 0.1667, 0.1667, 0.4373], ["Ga", 0.3333, 0.5, 0.4373], ["Ga", 0.5, 0.8333, 0.4373], ["Ga", 0.5, 0.3333, 0.4373], ["Ga", 0.6667, 0.6667, 0.4373], ["Ga", 0.8333, 1.0, 0.4373], ["Ga", 0.6667, 0.1667, 0.4373], ["Ga", 0.8333, 0.5, 0.4373], ["Ga", 0.0, 0.8333, 0.4373], ["Ga", 1.0, 0.3333, 0.4373], ["N", 0.0, 0.5, 0.4235], ["N", 0.1667, 0.8333, 0.4235], ["N", 0.0, 0.0, 0.4235], ["N", 0.1667, 0.3333, 0.4235], ["N", 0.3333, 0.6667, 0.4235], ["N", 0.3333, 0.1667, 0.4235], ["N", 0.5, 0.5, 0.4235], ["N", 0.6667, 0.8333, 0.4235], ["N", 0.5, 0.0, 0.4235], ["N", 0.6667, 0.3333, 0.4235], ["N", 0.8333, 0.6667, 0.4235], ["N", 0.8333, 0.1667, 0.4235], ["Ga", 0.0, 0.5, 0.3812], ["Ga", 0.1667, 0.8333, 0.3812], ["Ga", 0.0, 0.0, 0.3812], ["Ga", 0.1667, 0.3333, 0.3812], ["Ga", 0.3333, 0.6667, 0.3812], ["Ga", 0.3333, 0.1667, 0.3812], ["Ga", 0.5, 0.5, 0.3812], ["Ga", 0.6667, 0.8333, 0.3812], ["Ga", 0.5, 0.0, 0.3812], ["Ga", 0.6667, 0.3333, 0.3812], ["Ga", 0.8333, 0.6667, 0.3812], ["Ga", 0.8333, 0.1667, 0.3812], ["N", 0.1667, 0.6667, 0.3674], ["N", 0.3333, 1.0, 0.3674], ["N", 0.1667, 0.1667, 0.3674], ["N", 0.3333, 0.5, 0.3674], ["N", 0.5, 0.8333, 0.3674], ["N", 0.5, 0.3333, 0.3674], ["N", 0.6667, 0.6667, 0.3674], ["N", 0.8333, 1.0, 0.3674], ["N", 0.6667, 0.1667, 0.3674], ["N", 0.8333, 0.5, 0.3674], ["N", 0.0, 0.8333, 0.3674], ["N", 1.0, 0.3333, 0.3674], ["H", 0.3333, 1.0, 0.3454], ["H", 0.1667, 0.1667, 0.3454], ["H", 0.3333, 0.5, 0.3454], ["H", 0.5, 0.8333, 0.3454], ["H", 0.6667, 0.6667, 0.3454], ["H", 0.6667, 0.1667, 0.3454], ["H", 0.8333, 0.5, 0.3454], ["H", 0.0, 0.8333, 0.3454], ["H", 1.0, 0.3333, 0.3454], ["Ga", 0.997, 0.4969, 0.9996], ["Ga", 0.1633, 0.829, 0.9992], ["Ga", 0.9974, 0.9949, 0.9987], ["Ga", 0.1638, 0.3283, 0.0019], ["Ga", 0.3304, 0.6652, 0.0009], ["Ga", 0.3306, 0.1636, 0.9996], ["Ga", 0.4972, 0.4964, 0.0008], ["Ga", 0.6659, 0.8296, 0.0], ["Ga", 0.4977, 0.9958, 0.0017], ["Ga", 0.6645, 0.3285, 0.9992], ["Ga", 0.8281, 0.6601, 0.9987], ["Ga", 0.835, 0.1673, 0.9992], ["N", 0.1642, 0.6642, 0.014], ["N", 0.332, 0.998, 0.0137], ["N", 0.163, 0.1604, 0.0139], ["N", 0.3304, 0.4974, 0.0141], ["N", 0.5, 0.8305, 0.014], ["N", 0.4968, 0.3296, 0.0135], ["N", 0.6632, 0.6638, 0.014], ["N", 0.8323, 0.9985, 0.0126], ["N", 0.6669, 0.1614, 0.0138], ["N", 0.8295, 0.4956, 0.0136], ["N", 0.9958, 0.8289, 0.0128], ["N", 0.9981, 0.3297, 0.0141], ["Ga", 0.166, 0.6664, 0.0558], ["Ga", 0.3328, 0.9998, 0.0559], ["Ga", 0.1661, 0.1653, 0.056], ["Ga", 0.3332, 0.4999, 0.0562], ["Ga", 0.5004, 0.833, 0.0562], ["Ga", 0.4997, 0.3327, 0.0557], ["Ga", 0.6667, 0.6664, 0.0559], ["Ga", 0.8335, 0.0003, 0.0554], ["Ga", 0.6673, 0.1665, 0.0559], ["Ga", 0.8328, 0.4997, 0.0555], ["Ga", 0.9992, 0.8326, 0.0552], ["Ga", 0.9994, 0.3331, 0.0561], ["N", 0.0, 0.5, 0.0699], ["N", 0.1667, 0.8333, 0.0699], ["N", 0.0, 0.0, 0.0699], ["N", 0.1667, 0.3333, 0.0699], ["N", 0.3333, 0.6667, 0.0699], ["N", 0.3333, 0.1667, 0.0699], ["N", 0.5, 0.5, 0.0699], ["N", 0.6667, 0.8333, 0.0699], ["N", 0.5, 0.0, 0.0699], ["N", 0.6667, 0.3333, 0.0699], ["N", 0.8333, 0.6667, 0.0699], ["N", 0.8333, 0.1667, 0.0699], ["Ga", 0.0, 0.5, 0.1121], ["Ga", 0.1667, 0.8333, 0.1121], ["Ga", 0.0, 0.0, 0.1121], ["Ga", 0.1667, 0.3333, 0.1121], ["Ga", 0.3333, 0.6667, 0.1121], ["Ga", 0.3333, 0.1667, 0.1121], ["Ga", 0.5, 0.5, 0.1121], ["Ga", 0.6667, 0.8333, 0.1121], ["Ga", 0.5, 0.0, 0.1121], ["Ga", 0.6667, 0.3333, 0.1121], ["Ga", 0.8333, 0.6667, 0.1121], ["Ga", 0.8333, 0.1667, 0.1121], ["N", 0.1667, 0.6667, 0.1259], ["N", 0.3333, 1.0, 0.1259], ["N", 0.1667, 0.1667, 0.1259], ["N", 0.3333, 0.5, 0.1259], ["N", 0.5, 0.8333, 0.1259], ["N", 0.5, 0.3333, 0.1259], ["N", 0.6667, 0.6667, 0.1259], ["N", 0.8333, 1.0, 0.1259], ["N", 0.6667, 0.1667, 0.1259], ["N", 0.8333, 0.5, 0.1259], ["N", 0.0, 0.8333, 0.1259], ["N", 1.0, 0.3333, 0.1259], ["Ga", 0.1667, 0.6667, 0.1681], ["Ga", 0.3333, 1.0, 0.1681], ["Ga", 0.1667, 0.1667, 0.1681], ["Ga", 0.3333, 0.5, 0.1681], ["Ga", 0.5, 0.8333, 0.1681], ["Ga", 0.5, 0.3333, 0.1681], ["Ga", 0.6667, 0.6667, 0.1681], ["Ga", 0.8333, 1.0, 0.1681], ["Ga", 0.6667, 0.1667, 0.1681], ["Ga", 0.8333, 0.5, 0.1681], ["Ga", 0.0, 0.8333, 0.1681], ["Ga", 1.0, 0.3333, 0.1681], ["N", 0.0, 0.5, 0.1819], ["N", 0.1667, 0.8333, 0.1819], ["N", 0.0, 0.0, 0.1819], ["N", 0.1667, 0.3333, 0.1819], ["N", 0.3333, 0.6667, 0.1819], ["N", 0.3333, 0.1667, 0.1819], ["N", 0.5, 0.5, 0.1819], ["N", 0.6667, 0.8333, 0.1819], ["N", 0.5, 0.0, 0.1819], ["N", 0.6667, 0.3333, 0.1819], ["N", 0.8333, 0.6667, 0.1819], ["N", 0.8333, 0.1667, 0.1819], ["Ga", 0.0, 0.5, 0.2242], ["Ga", 0.1667, 0.8333, 0.2242], ["Ga", 0.0, 0.0, 0.2242], ["Ga", 0.1667, 0.3333, 0.2242], ["Ga", 0.3333, 0.6667, 0.2242], ["Ga", 0.3333, 0.1667, 0.2242], ["Ga", 0.5, 0.5, 0.2242], ["Ga", 0.6667, 0.8333, 0.2242], ["Ga", 0.5, 0.0, 0.2242], ["Ga", 0.6667, 0.3333, 0.2242], ["Ga", 0.8333, 0.6667, 0.2242], ["Ga", 0.8333, 0.1667, 0.2242], ["N", 0.1667, 0.6667, 0.238], ["N", 0.3333, 1.0, 0.238], ["N", 0.1667, 0.1667, 0.238], ["N", 0.3333, 0.5, 0.238], ["N", 0.5, 0.8333, 0.238], ["N", 0.5, 0.3333, 0.238], ["N", 0.6667, 0.6667, 0.238], ["N", 0.8333, 1.0, 0.238], ["N", 0.6667, 0.1667, 0.238], ["N", 0.8333, 0.5, 0.238], ["N", 0.0, 0.8333, 0.238], ["N", 1.0, 0.3333, 0.238], ["H", 0.3333, 1.0, 0.26], ["H", 0.1667, 0.1667, 0.26], ["H", 0.3333, 0.5, 0.26], ["H", 0.5, 0.8333, 0.26], ["H", 0.6667, 0.6667, 0.26], ["H", 0.6667, 0.1667, 0.26], ["H", 0.8333, 0.5, 0.26], ["H", 0.0, 0.8333, 0.26], ["H", 1.0, 0.3333, 0.26], ["Sn", 0.1466, 0.6685, 0.6695], ["O", 0.1515, 0.7218, 0.8434], ["Sn", 0.83, 0.9768, 0.9298], ["O", 0.3462, 0.8265, 0.9124], ["Sn", 0.7477, 0.4988, 0.6773], ["O", 0.7212, 0.2873, 0.6951], ["O", 0.5205, 0.6987, 0.6919], ["Ga", 0.072, 0.9852, 0.7681], ["O", 0.4874, 0.976, 0.9602], ["O", 0.3119, 0.5985, 0.8622], ["O", 0.6312, 0.7592, 0.8013], ["O", 0.1129, 0.8573, 0.7046], ["Sn", 0.9944, 0.4164, 0.7685], ["Sn", 0.3144, 0.9747, 0.9379], ["Sn", 0.5535, 0.8489, 0.7722], ["Sn", 0.8416, 0.7951, 0.8024], ["Sn", 0.5474, 0.042, 0.8301], ["O", 0.5054, 0.8533, 0.8489], ["Sn", 0.3324, 0.5732, 0.7168], ["O", 0.1676, 0.8294, 0.9602], ["O", 0.4944, 0.6749, 0.7456], ["O", 0.2971, 0.383, 0.7042], ["O", 0.8381, 0.1755, 0.957], ["O", 0.1463, 0.8333, 0.648], ["O", 0.6706, 0.8274, 0.9587], ["O", 0.5521, 0.5651, 0.8495], ["O", 0.7771, 0.5969, 0.8002], ["O", 0.2152, 0.0374, 0.9072], ["O", 0.3931, 0.3425, 0.7576], ["O", 0.6911, 0.3459, 0.6431], ["O", 0.3714, 0.9865, 0.8588], ["O", 0.883, 0.5029, 0.7516], ["Sn", 0.4087, 0.3547, 0.8337], ["O", 0.7965, 0.307, 0.911], ["Sn", 0.9825, 0.5147, 0.8347], ["O", 0.1824, 0.3306, 0.6449], ["O", 0.4928, 0.9586, 0.7462], ["O", 0.3936, 0.0091, 0.8006], ["Sn", 0.6878, 0.345, 0.8803], ["O", 0.8371, 0.2165, 0.7508], ["Ga", 0.8563, 0.1012, 0.7789], ["O", 0.0954, 0.1517, 0.7499], ["O", 0.4879, 0.1271, 0.9131], ["Sn", 0.3181, 0.7862, 0.8703], ["O", 0.2028, 0.1278, 0.6865], ["O", 0.188, 0.4639, 0.7506], ["O", 0.9896, 0.2096, 0.6935], ["O", 0.2986, 0.135, 0.9597], ["O", 0.5984, 0.2493, 0.7575], ["O", 0.1632, 0.5152, 0.6905], ["Sn", 0.1747, 0.3929, 0.8769], ["Sn", 0.542, 0.1933, 0.6682], ["O", 0.4845, 0.4958, 0.9605], ["Sn", 0.9607, 0.6907, 0.7299], ["O", 0.4887, 0.6538, 0.9169], ["O", 0.5367, 0.3645, 0.6856], ["O", 0.4794, 0.503, 0.6438], ["Ga", 0.0451, 0.3515, 0.665], ["Sn", 0.161, 0.1631, 0.9335], ["O", 0.827, 0.5205, 0.8584], ["O", 0.5448, 0.32, 0.8085], ["O", 0.3788, 0.7547, 0.7977], ["O", 0.1744, 0.3236, 0.9618], ["Sn", 0.3547, 0.3349, 0.6662], ["Ga", 0.4943, 0.8145, 0.9354], ["O", 0.6732, 0.5122, 0.9018], ["O", 0.0292, 0.28, 0.7912], ["O", 0.5079, 0.0158, 0.6465], ["Sn", 0.3167, 0.497, 0.9389], ["O", 0.8784, 0.1944, 0.6444], ["Sn", 0.2109, 0.7964, 0.7968], ["O", 0.0311, 0.4958, 0.6439], ["Sn", 0.5039, 0.8503, 0.6694], ["Ga", 0.3673, 0.1167, 0.8828], ["O", 0.9569, 0.588, 0.6927], ["Sn", 0.6529, 0.151, 0.9378], ["Sn", 0.3041, 0.918, 0.7257], ["O", 0.7519, 0.6206, 0.7141], ["O", 0.1343, 0.4615, 0.9144], ["Sn", 0.7431, 0.6586, 0.8705], ["O", 0.6668, 0.0048, 0.6945], ["O", 0.6537, 0.9814, 0.918], ["O", 0.3756, 0.1837, 0.6436], ["O", 0.3257, 0.7842, 0.6978], ["O", 0.9929, 0.1384, 0.9102], ["O", 0.0103, 0.388, 0.8589], ["O", 0.6717, 0.032, 0.7979], ["Sn", 0.4057, 0.1845, 0.7768], ["O", 0.0717, 0.8629, 0.7984], ["O", 0.864, 0.9014, 0.6964], ["Sn", 0.7175, 0.4189, 0.7824], ["O", 0.8462, 0.3734, 0.8038], ["O", 0.9131, 0.8146, 0.7534], ["O", 0.6779, 0.1965, 0.8545], ["O", 0.3526, 0.6708, 0.9611], ["O", 0.3331, 0.7152, 0.6447], ["O", 0.6345, 0.2865, 0.9615], ["Sn", 0.6534, 0.6313, 0.9361], ["Sn", 0.8438, 0.0327, 0.6702], ["O", 0.0, 0.4906, 0.9613], ["O", 0.2888, 0.3436, 0.9106], ["O", 0.8548, 0.8102, 0.8451], ["O", 0.4852, 0.2873, 0.8671], ["O", 0.2649, 0.1964, 0.8043], ["O", 0.821, 0.648, 0.6478], ["O", 0.7776, 0.7904, 0.907], ["O", 0.3543, 0.4763, 0.809], ["O", 0.8028, 0.6469, 0.9601], ["O", 0.2306, 0.2801, 0.8552], ["Ga", 0.1361, 0.2056, 0.7125], ["O", 0.168, 0.753, 0.7514], ["Sn", 0.6548, 0.1421, 0.7265], ["Sn", 0.6964, 0.7715, 0.72], ["Sn", 0.2273, 0.3295, 0.7775], ["O", 0.9334, 0.998, 0.7931], ["O", 0.4559, 0.082, 0.7043], ["O", 0.9909, 0.0085, 0.958], ["Sn", 0.4619, 0.6663, 0.8282], ["Ga", 0.9618, 0.3659, 0.9343], ["O", 0.9858, 0.9903, 0.6459], ["Ga", 0.0867, 0.9447, 0.672], ["O", 0.6744, 0.8836, 0.645], ["O", 0.0916, 0.5808, 0.7974], ["O", 0.2549, 0.0299, 0.7531], ["O", 0.7318, 0.9248, 0.7494]]}, "definitions": "The barrier for holes is the channel's valence edge less the insulator's, and that for electrons is the insulator's conduction edge less the channel's. By our own rule, the glass's valence edge passes over one filled level for every 20 anions, which in oxides usually puts it 0.2 to 0.7 eV under the highest, and with nitrogen can put it further. Its conduction edge passes over up to as many empty levels that are spread over fewer than ten atoms.", "notes_on_the_results": {"known_limit": "Against 12 measured cases on GaN and SiC, ten of this method's conduction edges were within about 0.8 eV, as often high as low. MgO's was about 3 eV too low, and that of an oxide of Al and Ti 1.5 eV too high. So a change in the barrier for electrons between insulators was no better than predicting none. "}, "run_times": ["r²SCAN and HSE06 on the channel's crystal (4 atoms): 11 s on 16 vCPUs (Intel Xeon).", "melt, quench and vibrations of the glass with PET-MAD, 6 runs (116 atoms): 1,945 to 2,359 s each on 4 vCPUs (AMD EPYC, Intel Xeon).", "r²SCAN relaxation of the glass in the DFT code, 6 runs (116 atoms): 123 to 520 s each on 16 vCPUs (AMD EPYC, Intel Xeon).", "levels of the glass in the DFT code, once with HSE06 and twice with dielectric-dependent PBE0, 6 runs (116 atoms): 634 to 884 s each on 16 vCPUs (Intel Xeon).", "melt and quench of the insulator on the channel with PET-MAD, 10 runs (293 atoms): 682 to 1,850 s each on 16 vCPUs (AMD EPYC, Intel Xeon).", "r²SCAN relaxation of the stack in the DFT code, 10 runs (383 atoms): 362 to 618 s each on 16 vCPUs (AMD EPYC, Intel Xeon)."]}